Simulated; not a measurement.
{"formula": "Ba2TmInSe5", "space_group": "Cmc2_1", "property": "electronic permittivity and Born charges", "method": {"name": "HSE06 perturbation theory, with the ions held, on the structure from r²SCAN+rVV10", "program": "our DFT code", "known_error": "In our tests of HSE06 on 19 crystals without moments, the electronic permittivity was typically 2% from the measured one, and at worst 35% too low, but no tested crystal had 4f in the core."}, "notes": ["The indices and the reflectance, at normal incidence, hold well below the gap and above the vibrations, and the polarisability is by Clausius and Mossotti's relation. A single permittivity is a mean over directions, and the single index and the reflectance follow from the mean electronic permittivity. The principal indices are listed lowest first, and the birefringence is their spread.", "Tensors have x along a and y in the plane of a and b, and a Born tensor is that of the atom at its site's listed position, with a row for each direction of the field. An element's sites are numbered in the structure's order.", "The structure's stability wasn't tested in HSE06.", "The remaining notes are on the crystal's structure and ground state.", "Tm is calculated as trivalent, with its 4f electrons held in the core, so their moment and levels are left out. Its PAW file is pslibrary's, regenerated with an added f projector that was set by agreement with VASP.", "Tm's empty 4f level may really lie below the conduction band, and narrow the gap.", "The gap in r²SCAN+rVV10 is typically 20 to 30% too narrow, by our tests."], "caution": "Some of these results are doubtful; see the notes after them.", "values": {"electronic_permittivity": 5.9, "refractive_index": 2.43, "principal_refractive_indices": [2.391, 2.419, 2.475], "birefringence": 0.084, "reflectance_below_the_gap": 0.174, "electronic_polarisability_Å3_per_formula_unit": 39.1, "electronic_permittivity_tensor": [[6.12, 0, 0], [0, 5.72, 0], [0, 0, 5.85]], "born_charges_e": [{"site": "Ba1", "mean": 2.67, "tensor": [[2.46, 0, 0], [0, 2.67, 0.4], [0, 0.34, 2.88]]}, {"site": "Ba2", "mean": 2.78, "tensor": [[2.66, 0, 0], [0, 2.76, -0.4], [0, 0, 2.93]]}, {"site": "Tm", "mean": 3.44, "tensor": [[4.32, 0, 0], [0, 3.43, -0.19], [0, -0.21, 2.58]]}, {"site": "In", "mean": 2.73, "tensor": [[2.99, 0, 0], [0, 2.79, 0.17], [0, 0.26, 2.42]]}, {"site": "Se1", "mean": -2.08, "tensor": [[-2.66, 0, 0], [0, -2.01, -0.07], [0, 0.1, -1.56]]}, {"site": "Se2", "mean": -2.56, "tensor": [[-3.26, 0, 0], [0, -1.82, 0], [0, 0.02, -2.59]]}, {"site": "Se3", "mean": -2.41, "tensor": [[-2.54, 0, 0], [0, -2.5, 0.02], [0, -0.08, -2.19]]}, {"site": "Se4", "mean": -2.48, "tensor": [[-2.11, 0, 0], [0, -2.91, -0.03], [0, -0.1, -2.43]]}, {"site": "Se5", "mean": -2.1, "tensor": [[-1.85, 0, 0], [0, -2.4, 0.07], [0, 0.04, -2.04]]}]}, "structure": {"cell": {"a": 4.24, "b": 18.746, "c": 13.303}, "sites": [["Ba", "4a", 0, 0.1178, 0], ["Ba", "4a", 0, 0.1334, 0.3689], ["Tm", "4a", 0, 0.2108, 0.6641], ["In", "4a", 0, 0.4478, 0.2445], ["Se", "4a", 0, 0.0515, 0.6304], ["Se", "4a", 0, 0.2911, 0.0268], ["Se", "4a", 0, 0.3119, 0.3108], ["Se", "4a", 0, 0.3551, 0.6816], ["Se", "4a", 0, 0.495, 0.9158]], "relaxed_in": "r²SCAN+rVV10", "starting_structure": "a calculated one from the Open Quantum Materials Database"}, "ground_state": {"method": "r²SCAN+rVV10", "program": "our DFT code", "energy_above_hull_meV_per_atom": 0, "magnetic_order_without_4f_moments": "none"}, "notes_on_the_results": {"notes": ["The field's k-mesh was a little too coarse. So HSE06's response is corrected by two thirds of the change that r²SCAN shows from that mesh to a converged one, since HSE06's electronic permittivity changed by about that share in our tests. Uncorrected, the mean electronic permittivity is 5.71."]}, "run_times": {"this_property": ["Our DFT code, HSE06 single point (18 atoms, 10 k-points): 3.7 min on 16 vCPUs (Intel Xeon).", "Our DFT code, HSE06 DFPT permittivity and Born charges with their ground state (18 atoms, 10 k-points): 14 min on 32 vCPUs (Intel Xeon).", "Our DFT code, r²SCAN DFPT permittivity and Born charges with their ground state, 3 runs (18 atoms): from 2.4 min (10 k-points) to 24 min (120 k-points, 576-point k-mesh for the field's response in a reduced basis) on 16 vCPUs, summing to 32 min.", "Together these used 17 vCPU-hours."]}}